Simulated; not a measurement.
{"formula": "YPd9Ag2", "space_group": "P4/mmm", "property": "orbital make-up of the electronic states", "method": {"name": "r²SCAN, with Löwdin's projections of the states", "program": "our DFT code", "known_error": "In our tests on 61 crystals, our DFT code and VASP agreed within 0.05 eV on a centre and 1 point on a share nine times in ten, but another choice of orbitals often changes a share by 10 to 60% of itself, and typically moves a centre by 0.1 eV, or by 0.3 for an early metal's d and 0.7 for a metal's p."}, "notes": ["Our DFT code projects the states on free atoms' orbitals, made orthogonal by Löwdin's method, and our own script averages over energy, so counts and shares are approximate.", "A shell's centre is the mean energy of the middle 80% of its filled states, over all its element's atoms, and its marks are the means around their 10% and 90% points. Its count includes its share of the bonds, so a formally empty shell has one too.", "Energies are from the Fermi level, and states are counted down to −12 eV, or −17 for Y 4d. A shell may have gaps between its marks, so its centre is a mean and needn't be a level. Weight in a distant band can pull a mark far out, and the centre too.", "Densities of states are of both spins, and are converged to about 5%, except beside narrow peaks and in dips. Those at the Fermi level are averaged over about 0.1 eV, so beside a steep edge they take in its tail.", "The rest of the states lies in shells that aren't named, such as most elements' outer s, or in no orbital, as between the atoms. Most metals' empty p shells aren't projected on, so their neighbours' counts and shares take in part of that weight.", "The d shell of Y is wide enough to take in part of the neighbours' states, so its weight in the filled states and at the Fermi level can be too high."], "structure": {"cell": {"a": 4.016, "c": 11.932}, "sites": [["Y", "1a", 0, 0, 0], ["Pd", "1c", 0.5, 0.5, 0], ["Pd", "2e", 0, 0.5, 0.5], ["Pd", "2h", 0.5, 0.5, 0.3368], ["Pd", "4i", 0, 0.5, 0.1741], ["Ag", "2g", 0, 0, 0.3387]], "relaxed_in": "r²SCAN", "starting_structure": "a calculated one from the Alexandria database"}, "values": {"filled_shells": {"Y 4d": {"electrons_per_atom": 1.9, "centre_eV": -2.82, "lower_mark_eV": -4.5, "upper_mark_eV": -0.8}, "Pd 4d": {"electrons_per_atom": 9.4, "centre_eV": -2.34, "lower_mark_eV": -4.3, "upper_mark_eV": -0.7}, "Ag 4d": {"electrons_per_atom": 9.8, "centre_eV": -4.26, "lower_mark_eV": -5.2, "upper_mark_eV": -1.9}}, "states_at_the_fermi_level_per_eV_per_atom": 0.87, "mean_states_per_eV_per_atom_in_ranges_from_the_fermi_level": {"−1.5 to 0 eV": 1.61, "−0.3 to 0 eV": 1.03, "0 to 0.3 eV": 0.56, "0 to 1.5 eV": 0.33}, "shares_at_the_fermi_level_percent": {"Pd 4d": 87, "Y 4d": 2, "Ag 4d": 1, "the rest": 10}, "states_at_the_fermi_level_per_eV_per_atom_of_its_element": {"Y 4d": 0.19, "Pd 4d": 1.01, "Ag 4d": 0.062}}, "ground_state": {"method": "r²SCAN", "program": "our DFT code", "energy_above_hull_meV_per_atom": 18, "magnetic_order": "none"}, "notes_on_the_results": {"notes": ["Within 1.5 eV of the Fermi level the density of states, per eV and atom and averaged over about 0.1 eV, is highest (2.20) at −1.25 eV. Within 1.5 eV of the Fermi level it is lowest (0.17) at the upper end of that range."]}, "run_times": {"this_property": ["Our DFT code, r²SCAN single point with density of states (12 atoms, 243 k-points, 1,536-point k-mesh for the density of states): 18 s on 16 vCPUs (AMD EPYC)."]}}